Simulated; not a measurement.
{"formula": "C11H10Cl2N2O9", "space_group": "P2_12_12", "property": "refractive index and optical absorption", "method": {"name": "r²SCAN+rVV10 by independent particles, moved to HSE06's gap, without excitons, local fields, phonons or spin–orbit coupling", "program": "dft", "known_error": "In our tests on three crystals of molecules or rare-gas atoms the refractive index was 6 to 9% too high, partly because their relaxed cells are denser than the measured ones."}, "notes": ["The onsets rest on HSE06's gap, which is too narrow in such crystals, and leave out excitons, which lower a real edge and so take back much of that error, or reverse it. In our two tests, that gap lay 0.3 and 0.4 eV above the measured edge of absorption.", "Coordinates of k are in the reciprocal axes of the conventional cell.", "The remaining notes are on the crystal's structure and ground state.", "In a crystal of molecules, the gap in r²SCAN+rVV10 was typically 35 to 45% narrower than by G₀W₀ in our tests."], "values": {"refractive_index_at_long_wavelengths": 1.71, "electronic_permittivity": 2.94, "refractive_index_at_589_nm": 1.75, "refractive_index_at_589_nm_by_polarisation": {"along a": 1.75, "along b": 1.72, "along c": 1.78}, "birefringence_at_long_wavelengths": 0.051, "birefringence_at_589_nm": 0.057, "abbe_number": 30, "onset_of_direct_absorption_at_1_per_μm_eV": 4.47, "onset_above_band_gap_eV": 0.02, "onset_of_direct_absorption_at_10_per_μm_eV": 4.97, "direct_absorption_at_589_nm_per_μm": 0, "efficiency_of_an_ideal_solar_cell_0.5_μm_thick_by_direct_absorption_percent": 0.0}, "structure": {"cell": {"a": 8.43, "b": 14.665, "c": 5.521}, "sites": [["C", "2a", 0, 0, 0.2364], ["C", "4c", 0.128, 0.9528, 0.1011], ["C", "4c", 0.1131, 0.3691, 0.1036], ["C", "4c", 0.1763, 0.4447, 0.2148], ["C", "4c", 0.1942, 0.8757, 0.2045], ["C", "4c", 0.1927, 0.9873, 0.8882], ["H", "4c", 0.0101, 0.3325, 0.1688], ["H", "4c", 0.1241, 0.4706, 0.38], ["H", "4c", 0.1487, 0.8445, 0.3682], ["H", "4c", 0.1449, 0.0483, 0.8061], ["H", "4c", 0.1329, 0.2803, 0.8204], ["O", "2a", 0, 0, 0.4566], ["O", "4c", 0.099, 0.7491, 0.7051], ["O", "4c", 0.1076, 0.588, 0.6667], ["O", "4c", 0.1642, 0.169, 0.2043], ["O", "4c", 0.2471, 0.6809, 0.3889], ["N", "4c", 0.1809, 0.3367, 0.9006], ["Cl", "4c", 0.1978, 0.6713, 0.64]], "relaxed_in": "r²SCAN+rVV10", "starting_structure": "a measured one from the Crystallography Open Database"}, "ground_state": {"method": "r²SCAN+rVV10", "program": "dft", "energy_above_hull_meV_per_atom": 678, "magnetic_order": "none"}, "notes_on_the_results": {"notes": ["Every transition is moved up by 1.22 eV, which makes the least direct gap 4.47 eV, as in HSE06. The band gap in HSE06 is 4.45 eV, and without phonons nothing is absorbed between the two.", "The transition across r²SCAN+rVV10's least direct gap, at the zone-boundary point k = (0, 0, 0.5), is weak: its Kane energy 2|p|²/m is 0.25 eV, as a mean over polarisations (0.00 along a, 0.00 along b and 0.75 along c). Several states lie at each end, and the Kane energy is summed over those at one end. The first transition at that point whose mean Kane energy is 1 eV or more lies 0.99 eV higher.", "Some polarisation reaches 1 per μm at 4.47 eV, and at 4.77 eV all of them do, a spread of 0.30 eV. By axis, it is first reached at 4.72 eV along a, 4.77 eV along b and 4.47 eV along c.", "Up to 11 eV, the mean ε₂, smoothed by 0.1 eV, has 6 peaks, of which the lowest in energy and the most prominent are 1.1 at 5.0 eV, 3.0 at 6.1 eV, 2.5 at 6.6 eV and 2.5 at 10.0 eV.", "The remaining notes are on the crystal's structure and ground state.", "Its volume ends 6% smaller than in the measured structure from which it began. The calculation leaves out thermal and zero-point expansion."]}, "run_times": {"this_property": ["HSE06 single point with band energies (68 atoms, 8 k-points, bands at 4 k-points): 2.1 min on 16 vCPUs (Intel Xeon).", "r²SCAN+rVV10 single point with independent-particle optics (68 atoms, 30 k-points, 297 bands, k·p interpolation between the k-points): 1.9 min on 16 vCPUs (Intel Xeon).", "r²SCAN+rVV10 single point with independent-particle optics (68 atoms, 30 k-points, 1 k-point for the optics, 95 empty bands): 84 s on 16 vCPUs (Intel Xeon).", "Together these used 86 vCPU-minutes."]}}